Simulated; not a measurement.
{"formula": "FeNi3Pt12", "space_group": "P4/mmm", "property": "Bader charges", "method": {"name": "r²SCAN, with Bader's analysis of the density", "program": "our DFT code", "known_error": "In our tests on over 100 crystals, our DFT code's and VASP's mean charges of an element differed by 0.01 e in the median, and by about 0.3 e at most, in perchlorates, where our DFT code's match a calculation with all the electrons."}, "notes": ["Sites are numbered by element in the order of the structure's list, and are given only where an element's atoms differ by 0.05 e or more.", "A Bader charge is not an oxidation state: in a salt it's usually smaller, and in an alloy it also counts how the atoms share the space.", "Our own script averages the atoms' charges, and gives any maximum of the density on a bond between two like atoms of a non-metal or metalloid to those atoms.", "Electrons between the atoms, as in an electride, count as an atom's unless the density has a maximum there.", "The values leave out spin–orbit coupling.", "The remaining notes are on the crystal's structure and ground state.", "r²SCAN puts the magnetic metals Cr, Fe and Co too low in energy beside many of their compounds, so one that has been made can seem unstable, most of all where that element is among its competing phases.", "r²SCAN can give a metal moments that are too large, or that the real one lacks, and can choose the wrong order."], "values": {"mean_charges_e": {"Fe": 1.06, "Ni": 0.54, "Pt": -0.22}, "charges_of_unlike_sites_e": {"Pt1": -0.32, "Pt2": -0.17, "Pt3": -0.21, "Pt4": -0.26, "Pt5": -0.18}, "mean_basin_volumes_Å3": {"Fe": 9.3, "Ni": 9.9, "Pt": 15.9}}, "structure": {"cell": {"a": 3.863, "c": 15.419}, "sites": [["Fe", "1a", 0, 0, 0], ["Ni", "1b", 0, 0, 0.5], ["Ni", "2g", 0, 0, 0.2521], ["Pt", "1c", 0.5, 0.5, 0], ["Pt", "1d", 0.5, 0.5, 0.5], ["Pt", "2h", 0.5, 0.5, 0.2506], ["Pt", "4i", 0, 0.5, 0.1251], ["Pt", "4i", 0, 0.5, 0.3759]], "relaxed_in": "r²SCAN", "starting_structure": "a calculated one from the Alexandria database"}, "ground_state": {"method": "r²SCAN", "program": "our DFT code", "energy_above_hull_meV_per_atom": 21, "magnetic_order": "ferromagnetic"}, "run_times": {"this_property": ["Our DFT code, r²SCAN single point with Bader charges (16 atoms, 1,152 k-points, spin-polarised): 3.3 min on 16 vCPUs (Intel Xeon)."]}}